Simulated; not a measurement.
{"formula": "Ba3PtO4", "space_group": "I4/mmm", "property": "quasiparticle band gap", "method": {"name": "G₀W₀ from r²SCAN, without phonons or spin–orbit coupling, but for the values that name the coupling", "program": "dft", "known_error": "In our tests on nine compounds of Fe, Co, Ni, Ru or Pt without moments, whose gaps are under 3 eV, G₀W₀ from r²SCAN missed the measured gap by 0.25 eV on average, and was usually too wide."}, "notes": ["For the gap with spin–orbit coupling, each band edge is moved as the coupling moves it in r²SCAN.", "Excitons absorb light below this gap: by some tens of meV in a covalent semiconductor, by up to several tenths of an eV in an oxide, and by 1 to 4 eV where molecular ions or separate groups, such as NO₂⁻ or VO₄³⁻, hold them.", "The DFT code gives the quasiparticle levels, and our own scripts extrapolate them in plane waves and k-points and interpolate them onto a denser mesh of k-points.", "Coordinates of k are in the reciprocal axes of the conventional cell."], "values": {"band_gap_eV": 3.21, "gap_type": "indirect, but nearly direct", "valence_top_at": "zone-boundary point k = (0.5, 0.5, 0)", "conduction_bottom_at": "zone-boundary point k = (0.5, 0, 0.5)", "least_direct_gap_eV": 3.25, "least_direct_gap_at": "zone-boundary point k = (0.5, 0, 0.5)", "numerical_error_eV": 0.12, "quasiparticle_weight_at_valence_top": 0.75, "quasiparticle_weight_at_conduction_bottom": 0.82, "gap_between_the_same_states_in_r²SCAN_eV": 2.12, "gap_between_the_same_states_with_bare_exchange_eV": 10.8, "band_gap_with_spin_orbit_eV": 3.08, "gap_type_with_spin_orbit": "direct, or nearly so", "valence_top_with_spin_orbit_at": "zone-boundary point k = (0.5, 0, 0.5)", "least_direct_gap_with_spin_orbit_eV": 3.08}, "structure": {"cell": {"a": 6.399, "c": 7.113}, "sites": [["Ba", "2a", 0, 0, 0], ["Ba", "4d", 0, 0.5, 0.25], ["Pt", "2b", 0, 0, 0.5], ["O", "8h", 0.2742, 0.2742, 0]], "relaxed_in": "r²SCAN", "starting_structure": "a calculated one from the Alexandria database"}, "ground_state": {"method": "r²SCAN", "program": "dft", "energy_above_hull_meV_per_atom": 44, "band_gap_eV": 2.11, "band_gap_with_spin_orbit_eV": 1.98, "magnetic_order": "none"}, "notes_on_the_results": {"notes": ["Other k-points, in another valley or along a flat band, lie so near an edge in energy that whether the gap is direct is too close to tell. Taken at face value, the valence band is 0.04 eV lower at the zone-boundary point k = (0.5, 0, 0.5) than at the zone-boundary point k = (0.5, 0.5, 0), and the conduction band is 0.04 eV higher at a point near k = (0.05, 0.01, 0.43) than at the zone-boundary point k = (0.5, 0, 0.5).", "On 32 k-points, with the screening and the empty bands cut off at 100 eV, G₀W₀'s gap is an unconverged 2.63 eV. Extrapolating the mesh, from 16 and 32 points, changes that by +0.04 eV. Extrapolating the basis, by runs with harder PAW files and cutoffs of up to 260 eV on a coarser mesh, and by a remainder that is fitted to higher cutoffs in small cells, changes it by +0.55 eV. The numerical error is about ±0.12 eV, mostly from the basis."]}, "run_times": {"this_property": ["G₀W₀@r²SCAN quasiparticle energies with their ground state, 6 runs (8 atoms): from 8 s (4 k-points, 367 bands, 100 eV screening cutoff) to 1.7 min (4 k-points, 1,422 bands, 260 eV screening cutoff) on 4 vCPUs (Intel Xeon), summing to 3.7 min.", "r²SCAN single point with band energies (8 atoms, 4×4×4 k-mesh, bands at 5 k-points): 6 s on 4 vCPUs (Intel Xeon Platinum 8488C).", "r²SCAN+SOC single point with band energies (8 atoms, 4×4×4 k-mesh, with a search for the band edges over many further k-points): 15 s on 4 vCPUs (Intel Xeon 6975P-C).", "Together these used 16 vCPU-minutes."]}}